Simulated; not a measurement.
{"formula": "BiCrGeO6", "space_group": "P4_2nm", "property": "orbital make-up of the electronic states", "method": {"name": "r²SCAN+U (U = 1 eV on Cr), with Löwdin's projections of the states", "program": "our DFT code", "known_error": "In our tests on eleven compounds of Cr to Ni, VASP's U, which acts on other orbitals than our DFT code's, gave the d states 1 to 9 points more of the valence edge, in one made the lowest empty state another band's, and moved the d states' centre up by up to 0.4 eV and the anion's p down by up to 0.6 in the five where those were compared, while another choice of orbitals often changes a share by 10 to 60% of itself."}, "notes": ["Our DFT code projects the states on free atoms' orbitals, made orthogonal by Löwdin's method, and our own script averages over energy, so counts and shares are approximate.", "A shell's centre is the mean energy of the middle 80% of its filled states, over all its element's atoms, and its marks are the means around their 10% and 90% points. Its count includes its share of the bonds, so a formally empty shell has one too.", "What a shell has below the lowest energy that is counted, as in the 2s bands of N, O and F, is left out, so its count can be short.", "Energies are from the valence-band top, and states are counted down to −12 eV, or −17 for Bi 6s and Ge 4s. A shell may have gaps between its marks, so its centre is a mean and needn't be a level. Weight in a distant band can pull a mark far out, and the centre too.", "The U lowers the filled states of the shell that it acts on and raises the empty ones, so these figures depend on its size.", "The shares of the highest filled and the lowest empty state are means over any states that are degenerate with them. Those within 0.3 eV can differ, since a flatter band nearby can outweigh that state.", "The rest of the states lies in shells that aren't named, such as most elements' outer s, or in no orbital, as between the atoms. Most metals' empty p shells aren't projected on, so their neighbours' counts and shares take in part of that weight.", "These states are calculated without spin–orbit coupling, which would split Bi 6p.", "The remaining notes are on the crystal's structure and ground state.", "In our tests on oxides, the gap in r²SCAN with a U missed measured ones by 0.5 eV on average, and was about as often too wide as too narrow.", "r²SCAN+U can choose the wrong magnetic order, or give one to a crystal that really has none."], "values": {"filled_shells": {"Bi 6s": {"electrons_per_atom": 1.0, "centre_eV": -9.93, "lower_mark_eV": -10.7, "upper_mark_eV": -5.6}, "Bi 6p": {"electrons_per_atom": 1.1, "centre_eV": -5.21, "lower_mark_eV": -7.0, "upper_mark_eV": -2.9}, "Cr 3d": {"electrons_per_atom": 4.0, "centre_eV": -2.31, "lower_mark_eV": -5.4, "upper_mark_eV": -0.3}, "Ge 4s": {"electrons_per_atom": 0.6, "centre_eV": -8.44, "lower_mark_eV": -10.4, "upper_mark_eV": -6.2}, "Ge 4p": {"electrons_per_atom": 0.9, "centre_eV": -5.45, "lower_mark_eV": -6.8, "upper_mark_eV": -3.4}, "O 2p": {"electrons_per_atom": 5.0, "centre_eV": -3.45, "lower_mark_eV": -6.8, "upper_mark_eV": -1.3}}, "shares_within_0.3_eV_of_the_valence_band_top_percent": {"Cr 3d": 50, "O 2p": 47, "Bi 6p": 1, "the rest": 2}, "shares_within_0.3_eV_of_the_conduction_band_bottom_percent": {"O 2p": 44, "Bi 6s": 26, "Ge 4s": 7, "Cr 3d": 1, "the rest": 22}, "shares_of_the_highest_filled_state_percent": {"O 2p": 52, "Cr 3d": 46, "the rest": 2}, "shares_of_the_lowest_empty_state_percent": {"O 2p": 40, "Bi 6s": 26, "Ge 4s": 8, "the rest": 26}}, "structure": {"cell": {"a": 4.622, "c": 9.208}, "sites": [["Bi", "2a", 0, 0, 0], ["Cr", "2a", 0, 0, 0.3327], ["Ge", "2a", 0, 0, 0.6667], ["O", "4c", 0.1795, 0.1795, 0.5056], ["O", "4c", 0.1956, 0.1956, 0.8194], ["O", "4c", 0.206, 0.206, 0.1741]], "relaxed_in": "r²SCAN+U (U = 1 eV on Cr)", "starting_structure": "a calculated one from the Alexandria database"}, "ground_state": {"method": "r²SCAN+U", "program": "our DFT code", "energy_above_hull_meV_per_atom": 97, "magnetic_order": "antiferromagnetic"}, "run_times": {"this_property": ["Our DFT code, r²SCAN+U single point with density of states (18 atoms, 196 k-points, 864-point k-mesh for the density of states, spin-polarised): 96 s on 16 vCPUs (AMD EPYC)."]}}